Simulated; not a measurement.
{"formula": "Zn2OS", "space_group": "I-42d", "property": "second-order optical susceptibility", "method": {"name": "r²SCAN perturbation theory to third order, for the electrons at low frequency with the ions held", "program": "The DFT code, with our own scripts for the figures over directions", "known_error": "In our tests on 17 crystals with gaps over 1.5 eV in r²SCAN, a main entry was typically 15% from the one measured with infrared light and at worst 3 times it, in NaNO₂, and small entries were far rougher."}, "notes": ["The response has local fields but no excitons, and keeps r²SCAN's own gap, which is about 1.7 eV on its k-mesh, though a mesh can miss the band edges.", "d is half of χ⁽²⁾, in Voigt's notation with x, y and z along a, b and c. Symmetry, and Kleinman's at low frequency, gives the entries that aren't listed, and all change sign in the inverted crystal.", "A powder's d is Kurtz and Perry's root mean square over orientations, which ignores phase matching. The largest d is a size, without its sign.", "Miller's ratio is the powder's d over the cube of the mean linear susceptibility.", "A direction in square brackets is a lattice vector's.", "r²SCAN can make the gap of an oxide of Zn far too narrow and the electrons' response too large, as in our tests it made ZnO's d₃₃ three times what Zu et al. (arXiv:2304.14532) measured.", "The remaining notes are on the crystal's structure and ground state.", "The gap of an oxide of Zn, Cd, In or tetravalent Sn in r²SCAN is often half the real one."], "structure": {"cell": {"a": 4.958, "c": 9.901}, "sites": [["Zn", "8d", 0.1943, 0.25, 0.125], ["O", "4a", 0, 0, 0], ["S", "4b", 0, 0, 0.5]], "relaxed_in": "r²SCAN", "starting_structure": "a calculated one from the Open Quantum Materials Database"}, "values": {"powder_d_pm_per_V": 2.51, "largest_d_with_pump_and_harmonic_polarised_alike_pm_per_V": 3.44, "light_polarised_for_that_d": "along [221]", "d_pm_per_V": {"d14": 2.98}, "refractive_indices_for_light_polarised": {"across c": 2.269, "along c": 2.28}, "miller_ratio_pm_per_V": 0.035}, "ground_state": {"method": "r²SCAN", "program": "dft", "energy_above_hull_meV_per_atom": 65, "magnetic_order": "none"}, "run_times": {"this_property": ["r²SCAN DFPT Raman tensors and χ⁽²⁾ with their ground state (8 atoms, 5×5×5 k-mesh, 9×9×9 k-mesh for the density and further k-points of its own for the field's response): 2.2 min on 16 vCPUs (AMD EPYC)."]}}